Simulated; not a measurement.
{"formula": "V6O5F19", "space_group": "P1", "property": "magnetic ground state among collinear orders", "method": {"name": "r²SCAN+U+rVV10 (U = 1 eV on V)", "program": "dft", "known_error": "On oxides and halides with a U in our tests, it told rightly whether a magnet has a net moment or is an antiferromagnet in 158 of 184, missed measured ordered moments by 0.3 μB on average, and gave an order to 10 of 11 that really have none. Its competing phases and elements may have used any of our builds. Put on one zero, their energies agreed within 0.13 meV per atom in nine of ten, but about one magnetic run in fifty ended in another state."}, "notes": ["The moments are spins alone, and a site's is that within a sphere whose radius is about 0.4 of its atom's shortest bond.", "A label such as V2 counts that element's sites, in the structure's order.", "In our tests on five chlorides and bromides, the gap in r²SCAN with a U was up to 1.5 eV too narrow. We have tested no fluoride, whose gap may be several eV too narrow.", "A U can give moments to a compound with one d electron that really has none, as it does the metal SrVO₃, and VO₂, whose ions really pair."], "caution": "Some of these results are doubtful; see the notes after them.", "values": {"magnetic_order": "antiferromagnetic", "kind_of_order_is_decided_in_this_method": true, "net_moment_μB_per_formula_unit": 0.0, "site_moments_μB": {"V2": [0.74, -0.74], "F3": [0.04, -0.04], "F14": [0.03, -0.03], "F18": [0.04, -0.04]}, "list_of_orders": [{"order": "the ground state's order (spins opposed in all of the V2–V2 pairs at 5.51 Å and none at 12.14 Å)", "energy_meV_per_magnetic_atom": -2.3}, {"order": "spins opposed in all of the V2–V2 pairs at 5.51 Å and all at 12.14 Å", "energy_meV_per_magnetic_atom": -2.3}, {"order": "spins opposed in half of the V2–V2 pairs at 5.51 Å and all at 12.14 Å", "energy_meV_per_magnetic_atom": -1.2}, {"order": "spins opposed in half of the V2–V2 pairs at 5.51 Å and none at 12.14 Å", "energy_meV_per_magnetic_atom": -1.2}, {"order": "parallel spins", "energy_meV_per_magnetic_atom": 0}]}, "structure": {"cell": {"a": 5.505, "b": 5.507, "c": 12.138, "alpha": 76.91, "beta": 89.42, "gamma": 87.35}, "sites": [["V", "1a", 0, 0, 0], ["V", "1a", -0.0109, 0.5646, 0.6659], ["V", "1a", 0.4604, 0.0357, 0.6658], ["V", "1a", 0.458, 0.7139, 0.3335], ["V", "1a", 0.5542, 0.5077, 0.9999], ["V", "1a", 0.9579, 0.2144, 0.3334], ["O", "1a", 0.2624, 0.835, 0.6657], ["O", "1a", 0.2658, 0.5132, 0.3334], ["O", "1a", 0.7529, 0.7093, 0.9997], ["O", "1a", 0.764, 0.0153, 0.3332], ["O", "1a", 0.789, 0.2107, 1.0005], ["F", "1a", 0.0141, 0.9879, 0.8581], ["F", "1a", 0.0253, 0.3268, 0.191], ["F", "1a", 0.0226, 0.6704, 0.5212], ["F", "1a", 0.2524, 0.318, 0.6646], ["F", "1a", 0.251, 0.9956, 0.3352], ["F", "1a", 0.2731, 0.6791, -0.0008], ["F", "1a", 0.2622, 0.1664, 0], ["F", "1a", 0.5229, 0.4927, 0.8591], ["F", "1a", 0.519, 0.1609, 0.5239], ["F", "1a", 0.5183, 0.8332, 0.1909], ["F", "1a", 0.5144, 0.0222, 0.8077], ["F", "1a", 0.5213, 0.3542, 0.1409], ["F", "1a", 0.5241, 0.6855, 0.476], ["F", "1a", 0.7643, 0.3413, 0.6663], ["F", "1a", 0.7526, 0.4992, 0.3315], ["F", "1a", 0.7456, 0.8288, 0.6673], ["F", "1a", 1.0159, 0.8438, 0.1416], ["F", "1a", 1.027, 0.5218, 0.8105], ["F", "1a", 1.0194, 0.1904, 0.476]], "relaxed_in": "r²SCAN+U+rVV10 (U = 1 eV on V)", "starting_structure": "a calculated one from the Materials Project"}, "ground_state": {"method": "r²SCAN+U+rVV10", "program": "dft", "energy_above_hull_meV_per_atom": 19}, "notes_on_the_results": {"notes": ["By their coarse meshes of k-points, the list's energies can be several meV off.", "The crystal's relaxation moved far from the starting structure.", "Spins are opposed in all of the V2–V2 pairs at 5.51 Å and in none at 7.61 Å. The spins form alternating (110) layers, 3.9 Å apart.", "This is the lowest state found from nine collinear starts. The list's distances and energies, per magnetic atom, are from rougher runs with fewer k-points, on the structure relaxed from parallel spins. With the two compared states relaxed and with the full k-points, this state lies 2.3 meV per magnetic atom below parallel spins. The list leaves out further states, from 0.0 up. The atoms that count as magnetic here are 1/6 of the V.", "The electrons with a U may settle in several states, and this is the lowest that a search found in this cell."]}}